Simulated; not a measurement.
{"material": "amorphous Ti₀.₇Ca₀.₃O₁.₇ on 4H-SiC", "family": "amorphous insulators on GaN and silicon carbide", "design": {"channel": "4H-SiC", "host": "Ti", "guest": "Ca", "share": 0.3, "nitrogen": 0}, "what": "one cell of amorphous Ti₀.₇Ca₀.₃O₁.₇", "formula": "Ca12Ti28O68", "method": "Quenched from the melt with the learned potential PET-MAD, which also gave the vibrations, and relaxed with its cell in r²SCAN (our DFT code). The gap with vibrations is from one snapshot, so its difference from the gap at rest is noisy. A gap is at Γ. It passes over one filled level for every 20 anions, and up to as many empty ones that are spread over fewer than ten atoms. Our DFT code is version 0.2.0, and VASP is version 6.6.1, in our patched build r10. PET-MAD gives forces in two ways, as the gradient of its energy and by a quicker direct prediction, which needn't agree with it. This cell was quenched with the gradient, and the glasses in the method's own check against measurements with the direct forces. The optical permittivity is from r²SCAN in VASP.", "check_against_measurements": {"summary": "Barriers for holes were compared with 18 photoemission values from three groups, mostly of simple oxides on GaN. A change of insulator within one group's values was 0.63 eV off, against 1.03 eV for predicting no change, but among the metal oxides alone it was hardly better than predicting no change. Barriers for electrons failed the same check (1.6 eV off, no better than no change), and oxynitrides, the interface's own dipole and the other properties are unchecked.", "properties": {"barrier for holes": {"bar": "missed, with an error in a change of 0.63 eV, where 0.5 was allowed and predicting no change gives 1.03", "least_change_taken_as_resolved": "0.65 eV"}}, "failed": {"barrier for electrons": "an error in a change of 1.63 eV, against a bar of 0.50 and 1.60 for predicting no change"}}, "known_limit": "Against 12 measured cases on GaN and SiC, ten of this method's conduction edges were within about 0.8 eV, as often high as low. MgO's was about 3 eV too low, and that of an oxide of Al and Ti 1.5 eV too high. So a change in the barrier for electrons between insulators was no better than predicting none.", "caveats": ["By our own rule, a cell is partly crystallised if its cations' strongest Bragg peak is over half a perfect crystal's. Glassy ones have 0.15 to 0.4 of it, and some lie between.", "The hybrid's gaps of these glasses can miss those of real films by about 2 eV either way. Silica's is 9.9 eV against a measured 8.9 (Afanas'ev and Stesmans, 2000), and MgO's barriers on GaN are 2.3 eV for holes and 0.1 for electrons, against a measured 1.2 and 2.8 (Supardan and colleagues, 2019)."], "quench_ps": 14.1, "partly_crystallised": false, "density_g_cm3": 3.331, "optical_permittivity_zz": 4.022, "gap_ev": {"r2scan": 3.494, "hse06": 4.69, "dielectric_dependent_pbe0": 5.444, "dielectric_dependent_pbe0_with_vibrations": 5.034}, "cations": {"Ca": {"anions_around": 6.583, "median_bond_angstrom": 2.423}, "Ti": {"anions_around": 5.179, "median_bond_angstrom": 1.916}}, "largest_force_left_ev_angstrom": 0.042, "structure_from_learned_potential": {"lattice_angstrom": [[11.458, 0.0, 0.0], [0.0, 11.458, 0.0], [0.0, 0.0, 11.458]], "sites_fractional": [["O", 0.8502, 0.2825, 0.7493], ["O", 0.0801, 0.5799, 0.9315], ["O", 0.1424, 0.7415, 0.5052], ["O", 0.6881, 0.3076, 0.2466], ["O", 0.3006, 0.1053, 0.2383], ["O", 0.3245, 0.5281, 0.1963], ["Ti", 0.6106, 0.9941, 0.9783], ["Ti", 0.1978, 0.6008, 0.8339], ["Ti", 0.1669, 0.312, 0.8844], ["O", 0.5157, 0.0811, 0.3929], ["Ti", 0.5575, 0.105, 0.756], ["O", 0.0551, 0.1007, 0.0981], ["O", 0.065, 0.2965, 0.2671], ["Ti", 0.6333, 0.0894, 0.5138], ["Ti", 0.041, 0.3342, 0.1165], ["O", 0.6951, 0.8259, 0.9955], ["Ca", 0.3298, 0.1266, 0.0233], ["Ti", 0.637, 0.2714, 0.1117], ["O", 0.7894, 0.5633, 0.0223], ["O", 0.3182, 0.9882, 0.8294], ["Ca", 0.0353, 0.5432, 0.5474], ["Ca", 0.8315, 0.809, 0.4833], ["Ti", 0.3309, 0.8563, 0.9257], ["O", 0.369, 0.7317, 0.0488], ["O", 0.1156, 0.3396, 0.7381], ["O", 0.4056, 0.4563, 0.6333], ["Ti", 0.2274, 0.7675, 0.6385], ["O", 0.3331, 0.2797, 0.889], ["O", 0.5809, 0.4337, 0.087], ["O", 0.9754, 0.7631, 0.3493], ["Ca", 0.6587, 0.974, 0.2655], ["O", 0.1837, 0.9253, 0.6516], ["O", 0.7302, 0.2183, 0.471], ["O", 0.6965, 0.0951, 0.0892], ["Ti", 0.3662, 0.6733, 0.2012], ["O", 0.2747, 0.762, 0.299], ["Ca", 0.5395, 0.8182, 0.7071], ["O", 0.9551, 0.7051, 0.1403], ["O", 0.7448, 0.5368, 0.8138], ["Ca", 0.1098, 0.1017, 0.2941], ["O", 0.4802, 0.2306, 0.1362], ["O", 0.9119, 0.3519, 0.5475], ["O", 0.7244, 0.7526, 0.7537], ["Ti", 0.137, 0.813, 0.3597], ["Ti", 0.6512, 0.473, 0.9445], ["Ca", 0.869, 0.3009, 0.344], ["Ca", 0.3563, 0.9763, 0.5133], ["O", 0.7215, 0.3195, 0.9631], ["O", 0.8408, 0.5169, 0.3269], ["O", 0.3722, 0.2934, 0.3701], ["Ti", 0.9643, 0.5908, 0.2724], ["O", 0.5346, 0.9216, 0.1122], ["Ti", 0.7425, 0.6972, 0.9069], ["Ti", 0.9453, 0.6081, 0.0149], ["O", 0.5178, 0.0091, 0.6309], ["O", 0.1592, 0.9587, 0.4292], ["O", 0.086, 0.5547, 0.3569], ["O", 0.0713, 0.9332, 0.8809], ["O", 0.1924, 0.3348, 0.0616], ["O", 0.489, 0.8543, 0.9035], ["O", 0.678, 0.4369, 0.6035], ["O", 0.8994, 0.7265, 0.9104], ["Ti", 0.5318, 0.505, 0.5485], ["Ca", 0.3806, 0.4162, 0.0403], ["O", 0.9338, 0.9298, 0.6084], ["O", 0.6791, 0.1623, 0.6672], ["O", 0.5206, 0.5119, 0.4003], ["O", 0.1578, 0.1531, 0.8952], ["O", 0.0829, 0.899, 0.2133], ["Ti", 0.5418, 0.7657, 0.0521], ["O", 0.873, 0.1081, 0.9263], ["Ca", 0.2232, 0.412, 0.3362], ["Ti", 0.4097, 0.3669, 0.7697], ["O", 0.6704, 0.9906, 0.8272], ["O", 0.0022, 0.3346, 0.9434], ["Ti", 0.7346, 0.6036, 0.6683], ["O", 0.7069, 0.9658, 0.4712], ["O", 0.8578, 0.6343, 0.5828], ["O", 0.371, 0.7942, 0.5908], ["O", 0.1426, 0.3591, 0.5116], ["Ti", 0.4245, 0.1815, 0.2887], ["O", 0.0954, 0.12, 0.6761], ["O", 0.5273, 0.4241, 0.8565], ["Ti", 0.1654, 0.0271, 0.7973], ["O", 0.1586, 0.6141, 0.6841], ["Ti", 0.8649, 0.263, 0.9029], ["O", 0.9946, 0.4887, 0.1374], ["O", 0.2663, 0.7514, 0.8202], ["O", 0.5296, 0.6876, 0.1965], ["O", 0.5879, 0.6345, 0.9571], ["O", 0.2478, 0.936, 0.0394], ["Ti", 0.7678, 0.3012, 0.6093], ["Ti", 0.8733, 0.0907, 0.0988], ["Ti", 0.055, 0.0098, 0.5601], ["Ca", 0.651, 0.5243, 0.2543], ["O", 0.5117, 0.1036, 0.9227], ["Ca", 0.8716, 0.9254, 0.8263], ["O", 0.0156, 0.1441, 0.4767], ["O", 0.9177, 0.9221, 0.0569], ["O", 0.8688, 0.0221, 0.248], ["O", 0.7688, 0.8124, 0.2729], ["O", 0.2899, 0.4792, 0.8597], ["Ti", 0.0849, 0.9545, 0.056], ["Ti", 0.0541, 0.2725, 0.5939], ["O", 0.4664, 0.2304, 0.712], ["Ti", 0.905, 0.8544, 0.2143], ["O", 0.5918, 0.6482, 0.6004], ["O", 0.8861, 0.248, 0.1215]]}, "structure_after_r2scan": {"lattice_angstrom": [[11.277, 0.0, 0.09], [0.0, 11.154, -0.032], [0.09, -0.032, 11.532]], "sites_fractional": [["O", 0.8398, 0.2572, 0.7386], ["O", 0.1319, 0.529, 0.9469], ["O", 0.1563, 0.7254, 0.5283], ["O", 0.669, 0.3037, 0.2378], ["O", 0.2929, 0.0919, 0.3302], ["O", 0.3104, 0.5563, 0.2048], ["Ti", 0.6086, 0.0048, 0.9544], ["Ti", 0.2304, 0.6257, 0.8596], ["Ti", 0.1305, 0.3493, 0.8697], ["O", 0.5295, 0.0708, 0.3874], ["Ti", 0.483, 0.1366, 0.7413], ["O", 0.059, 0.1083, 0.1063], ["O", 0.0597, 0.2812, 0.2853], ["Ti", 0.6154, 0.0787, 0.5269], ["Ti", 0.0518, 0.3006, 0.1345], ["O", 0.7134, 0.8019, 0.9987], ["Ca", 0.3193, 0.1667, 0.9994], ["Ti", 0.6149, 0.2578, 0.1066], ["O", 0.7952, 0.5302, 0.0272], ["O", 0.3282, 0.0263, 0.8285], ["Ca", 0.0674, 0.5378, 0.5728], ["Ca", 0.8162, 0.7907, 0.4824], ["Ti", 0.342, 0.8848, 0.9297], ["O", 0.3605, 0.744, 0.0406], ["O", 0.0794, 0.3668, 0.7282], ["O", 0.4158, 0.4917, 0.6177], ["Ti", 0.2437, 0.7747, 0.6563], ["O", 0.296, 0.3547, 0.877], ["O", 0.5521, 0.4136, 0.0649], ["O", 0.9672, 0.7563, 0.3461], ["Ca", 0.6529, 0.9682, 0.2495], ["O", 0.191, 0.9364, 0.6499], ["O", 0.7313, 0.1968, 0.4798], ["O", 0.6963, 0.0899, 0.0812], ["Ti", 0.3654, 0.7, 0.1997], ["O", 0.2932, 0.7845, 0.3215], ["Ca", 0.5769, 0.8424, 0.6923], ["O", 0.9472, 0.6775, 0.138], ["O", 0.759, 0.5114, 0.8117], ["Ca", 0.0953, 0.0757, 0.3056], ["O", 0.4675, 0.1904, 0.1444], ["O", 0.9006, 0.348, 0.5414], ["O", 0.7499, 0.7383, 0.7671], ["Ti", 0.1352, 0.7673, 0.3791], ["Ti", 0.6425, 0.4537, 0.9269], ["Ca", 0.8524, 0.2935, 0.3427], ["Ca", 0.3437, 0.9529, 0.4681], ["O", 0.7154, 0.3011, 0.9616], ["O", 0.8398, 0.508, 0.3225], ["O", 0.3962, 0.3181, 0.3579], ["Ti", 0.9682, 0.583, 0.2753], ["O", 0.5384, 0.9186, 0.0953], ["Ti", 0.7668, 0.6705, 0.914], ["Ti", 0.9586, 0.5524, 0.0191], ["O", 0.4782, 0.0233, 0.6226], ["O", 0.1244, 0.926, 0.4337], ["O", 0.1037, 0.5807, 0.364], ["O", 0.0801, 0.9479, 0.8821], ["O", 0.2082, 0.3152, 0.0947], ["O", 0.5006, 0.8636, 0.8913], ["O", 0.6786, 0.4442, 0.5929], ["O", 0.9321, 0.675, 0.9134], ["Ti", 0.5493, 0.5359, 0.5327], ["Ca", 0.35, 0.4574, 0.0413], ["O", 0.928, 0.9104, 0.6184], ["O", 0.6219, 0.1889, 0.6669], ["O", 0.5429, 0.5412, 0.3865], ["O", 0.1444, 0.184, 0.8856], ["O", 0.0876, 0.8816, 0.1971], ["Ti", 0.5519, 0.7641, 0.0356], ["O", 0.8837, 0.1112, 0.9296], ["Ca", 0.2226, 0.4077, 0.3319], ["Ti", 0.4017, 0.4131, 0.7559], ["O", 0.6878, 0.9816, 0.8254], ["O", 0.9789, 0.3617, 0.957], ["Ti", 0.7563, 0.5954, 0.6704], ["O", 0.6823, 0.9381, 0.5275], ["O", 0.8842, 0.6234, 0.5902], ["O", 0.3865, 0.7895, 0.6042], ["O", 0.1418, 0.3513, 0.5082], ["Ti", 0.4236, 0.1782, 0.305], ["O", 0.0756, 0.1231, 0.6794], ["O", 0.5453, 0.3951, 0.816], ["Ti", 0.1658, 0.0484, 0.794], ["O", 0.1882, 0.6139, 0.7133], ["Ti", 0.8582, 0.2617, 0.8928], ["O", 0.0195, 0.4709, 0.1567], ["O", 0.2543, 0.7911, 0.8321], ["O", 0.5294, 0.6898, 0.1804], ["O", 0.597, 0.6174, 0.9483], ["O", 0.2607, 0.9699, 0.0413], ["Ti", 0.7531, 0.2945, 0.608], ["Ti", 0.8684, 0.0885, 0.1006], ["Ti", 0.0464, 0.996, 0.5676], ["Ca", 0.6558, 0.5226, 0.2267], ["O", 0.5135, 0.1284, 0.9084], ["Ca", 0.8806, 0.9159, 0.8294], ["O", 0.0039, 0.1313, 0.4794], ["O", 0.922, 0.9167, 0.0516], ["O", 0.866, 0.0116, 0.2451], ["O", 0.7629, 0.8028, 0.2682], ["O", 0.3717, 0.5598, 0.8558], ["Ti", 0.0901, 0.9574, 0.0576], ["Ti", 0.0383, 0.2654, 0.582], ["O", 0.3863, 0.2505, 0.7006], ["Ti", 0.9039, 0.8372, 0.2048], ["O", 0.6344, 0.6714, 0.5833], ["O", 0.8822, 0.2434, 0.1393]]}, "run_times": ["r²SCAN and HSE06 on the channel's crystal in our DFT code (8 atoms): 8 s on 16 vCPUs (Intel Xeon).", "melt and quench of the insulator on the channel with PET-MAD, 10 runs (280 atoms): 1,020 to 1,749 s each on 16 vCPUs (AMD EPYC, Intel Xeon).", "r²SCAN relaxation of the stack in our DFT code, 10 runs (376 atoms): 242 to 512 s each on 16 vCPUs (Intel Xeon).", "melt, quench and vibrations of the glass with PET-MAD, on its energy's gradient, 6 runs (108 atoms): 2,943 to 4,393 s each on 4 vCPUs (AMD EPYC).", "r²SCAN relaxation of the glass in our DFT code, 6 runs (108 atoms): 282 to 635 s each on 16 vCPUs (AMD EPYC, Intel Xeon).", "levels of the glass in our DFT code, once with HSE06 and twice with dielectric-dependent PBE0, 6 runs (108 atoms): 294 to 841 s each on 16 vCPUs (AMD EPYC, Intel Xeon)."]}